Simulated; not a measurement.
{"formula": "Y4MgTe5", "space_group": "I4/m", "property": "electric field gradients and quadrupole couplings", "method": {"name": "r²SCAN+rVV10", "program": "dft", "known_error": "In our tests on 74 crystals, 83 quadrupole couplings of various elements lay typically 10% from the measured ones, and within 25% four times in five, though small ones can be far off."}, "notes": ["The gradients are for atoms at rest. Vzz is the tensor's principal value of largest size. A coupling is the size of eQVzz/h, for the isotope's tabulated quadrupole moment Q (Stone, IAEA, INDC(NDS)-0833, 2021). A site's number counts its element's sites in the structure's order.", "Spin–orbit coupling is left out, which can move the gradients at and beside Te. In our tests it moved some heavy elements' by next to nothing, and Bi's in Bi₂Se₃ by over half."], "caution": "Some of these results are doubtful; see the notes after them.", "structure": {"cell": {"a": 9.658, "c": 6.097}, "sites": [["Y", "8h", 0.1915, 0.407, 0], ["Mg", "2a", 0, 0, 0], ["Te", "2b", 0, 0, 0.5], ["Te", "8h", 0.0994, 0.7158, 0]], "relaxed_in": "r²SCAN+rVV10", "starting_structure": "a calculated one from the Alexandria database"}, "values": {"sites": {"Y": {"Vzz_1e21_V_per_m2": 0.75, "asymmetry": 0.56}, "Mg": {"Vzz_1e21_V_per_m2": 0.33, "asymmetry": 0.0, "Vzz_axis": "along c (towards a neighbouring Te)", "isotope": "25Mg", "quadrupole_coupling_size_MHz": 1.58, "highest_NQR_line_MHz": 0.475}, "Te1": {"Vzz_1e21_V_per_m2": 4.16, "asymmetry": 0.0}, "Te2": {"Vzz_1e21_V_per_m2": 3.83, "asymmetry": 0.17}}}, "ground_state": {"method": "r²SCAN+rVV10", "program": "dft", "energy_above_hull_meV_per_atom": 90, "magnetic_order": "none"}, "notes_on_the_results": {"notes": ["At Y, Te1 and Te2, a coarser mesh of k-points may change the gradient by up to a quarter, or by 0.04 × 10²¹ V/m² where it is small."]}, "run_times": {"this_property": ["r²SCAN+rVV10 single point with electric field gradients, 2 runs (10 atoms): 20 s (768 k-points) and 23 s (1,440 k-points) on 16 vCPUs (AMD EPYC)."]}}